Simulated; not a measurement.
{"formula": "Sc4In2O9", "space_group": "P-3c1", "property": "point defect", "of": {"defect": "Mg on In's site"}, "method": {"name": "r²SCAN supercell at one k-point, searched from several starting structures in PBEsol, relaxed in VASP, given its energies by single points in our DFT code, corrected for its size, and set against HSE06's band edges", "program": "VASP 6.6.1 for the supercells' structures, with our DFT code for their energies, our DFT code for the band edges and the permittivity, and pydefect 0.10.1 for the correction", "known_error": "Twenty-four acceptors' levels were 0.26 eV from measured ones on average, and mostly too deep, and localised holes were up to 0.8 eV too deep; formation energies were 0.5 eV off for Schottky and Frenkel pairs, nearly all in halides, and a like calculation of neutral oxygen vacancies was 0.8 eV off. All those tests but the oxygen vacancies' had VASP's energies for the supercells, and not our DFT code's. The cells weren't relaxed again in our DFT code, which would usually change the energies only slightly. A capture's relaxation and emission peak are more sensitive to that."}, "notes": ["Charges from +1 to −1 were calculated, in a supercell of 120 atoms whose images lie 10.8 Å apart. There, at one mean-value k-point, away from Γ, VASP relaxed nine defect structures with PBEsol, and then, with r²SCAN, the best at each charge that the defect held. A relaxation stops, often at its first step in the second functional, once it is predicted to gain under 4 meV more in the first or 8 meV in the second, and that gain is counted. One that runs out of steps may have up to 50 meV left. The size correction (after Kumagai and Oba) uses a static permittivity of 15.8 to 17.3 by axis.", "The remaining notes are on the crystal's structure and ground state.", "The gap in r²SCAN is typically 20 to 30% too narrow, by our tests."], "caution": "Some of these results are doubtful; see the notes after them.", "structure": {"cell": {"a": 5.382, "c": 14.412}, "sites": [["Sc", "4d", "1/3", "2/3", 0.022], ["Sc", "4d", "1/3", "2/3", 0.3116], ["In", "4c", 0, 0, 0.1426], ["O", "6f", 0.3069, 0, 0.25], ["O", "12g", 0.0339, 0.3764, 0.9177]], "relaxed_in": "r²SCAN", "starting_structure": "a calculated one from the Alexandria database"}, "values": {"host_band_gap_eV": 5.43, "stable_charges": [0, -1], "further_charges_may_be_stable": true, "transition_levels": [{"charges": "0/-1", "above_valence_band_eV": 0.95, "below_conduction_band_eV": 4.47, "kind": "hole localised at the defect"}], "formation_energy_with_fermi_level_at_valence_band_top_eV": {"+1": null, "0": 1.81, "-1": 2.77}, "formation_energy_with_fermi_level_in_mid_gap_eV": 0.05, "growth_for_these_energies": {"favours_the_defect": "most", "chemical_potentials_from_elements_at_0_K_eV": {"Mg": -4.85, "In": -2.98}, "in_equilibrium_with": ["the phases into which the crystal would decompose, in its place", "O₂ gas at 1000 K and 1 bar", "solid In₂O₃ from the Materials Project", "solid MgO from the Materials Project"]}, "unpaired_electrons": {"0": 1, "-1": 0}, "capture_of_a_carrier": {"charge_before": 0, "captures": "electron", "zero_phonon_line_eV": 4.47, "relaxation_energy_eV": 1.15, "mean_phonon_energy_meV": 57, "huang_rhys_factor": 20.1, "classical_barrier_to_nonradiative_capture_eV": 2.39, "emission_peak_if_radiative_eV": 3.32, "emission_width_at_300_K_eV": 0.68}}, "ground_state": {"method": "r²SCAN", "program": "our DFT code", "energy_above_hull_meV_per_atom": 45, "magnetic_order": "none"}, "notes_on_the_results": {"notes": ["Aligned by the mean electrostatic potential, HSE06's valence-band top lies 0.68 eV below r²SCAN's, and its conduction-band bottom 0.30 eV above r²SCAN's, whose gap is 4.44 eV with the supercell's settings. Unless it is said below, a deep level stays put while those edges move, so its depth changes by that edge's shift.", "The formation energies and levels are from single points in our DFT code with r²SCAN, at the same k-point, on the structures that VASP relaxed: the perfect cell's and the defect's at charges of +1 and −1, and also as the trapped hole distorts it. The elements' energies are our DFT code's too, as the chemical potentials are. The structures, the spins, the orbitals that decide which states count and the relaxation that follows a capture are VASP's. So are r²SCAN's own gap and band edges above, and the energy by which the perfect crystal traps a carrier, which therefore compares only roughly with the energies here.", "At the level (0/−1) the hole is localised on a single O (one with 1 Mg and 3 Sc neighbours). Its energy is taken from the orbital that it empties, in the distorted cell with that orbital filled, since r²SCAN would spread it out, and moves with the valence-band top from r²SCAN to HSE06. It isn't known whether the defect can turn positive, since no starting structure put a second hole into the first one's distortion.", "At a charge of −1, it has 6 O at 2.08 to 2.24 Å, where In had 6 O at 2.13 to 2.26 Å. At a charge of 0 the defect has the localised hole. 75% of its orbital is on one O. The O's 3 bonds to Sc, of 2.04 to 2.18 Å, lengthen by between 0.16 and 0.21 Å, and its bond to Mg, of 2.08 Å, hardly changes.", "At a charge of +1 it or the atoms near it can rearrange, but the best such structure that was found didn't come out stable: it has 6 O at 1.95 to 2.42 Å, where In had 6 O at 2.13 to 2.26 Å, and lies 0.4 Å off the site, and 2 O atoms have moved 0.7 to 0.8 Å towards the defect's site, and two O have formed a bond of 1.54 Å.", "These energies put the crystal 45 meV per atom above its competing phases of other formulas, so it is taken as level with them, which narrows the chemical potentials' range or fixes them.", "At a charge of 0 the defect can capture an electron from the conduction-band bottom, which frees 4.47 eV. The atoms then move, by 2.1 amu^½ Å in mass-weighted distance, and give 1.15 eV to phonons, so the emission peaks at 3.32 eV. Of that relaxation, 0.27 eV is the correction for the cell's size, mostly for the ions' polarisation beyond it. The motion and its forces are only those within the cell. By the forces that set off that motion, the phonons' mean energy is 57 meV, and so the Huang–Rhys factor is 20. That makes the band 0.61 eV wide at half its height in the cold, and 0.68 eV at 300 K. The two states' parabolas cross 2.4 eV up, which is the classical barrier to capture without light. Any error in HSE06's gap passes into these energies. Stiff modes rule the phonons' mean energy, so the Huang–Rhys factor is a lower bound. The electron is taken from its band's edge, though by this method it first traps itself in this crystal, by perhaps 0.29 eV, which would lower the zero-phonon line by as much. In our tests in GaN, this method's emission peaks were 0.15 to 0.9 eV too low.", "By this method a hole also traps itself in the perfect crystal, by 0.41 eV, so no more than the rest of its depth binds it to the defect.", "O₂ is taken as no richer than at 1000 K and 1 bar, and all else is at 0 K. With the Fermi level less than 2.66 eV below the conduction-band bottom its energy is below zero, so it would form until it had pushed the Fermi level back.", "Only the nearest neighbours are listed, so longer bonds may be left out. HSE06 often makes so wide a gap too narrow, by a few tenths of an eV or, in the widest, by over 2 eV, so levels may lie further from one edge or both than is given, and one just inside the true gap may be missed. The edges' error also passes into the formation energies of charged states, and of those with a shallow or localised carrier.", "With two or more holes, this defect may have a lower structure than the search found, since two O atoms can then bond, and not every pair was tried. So the values that this is likeliest to change aren't given, and the others are for the structures that were found."]}, "run_times": {"this_property": ["Our DFT code, r²SCAN single point, 5 runs: from 14 s (30 atoms, 36 k-points) to 1.7 min (120 atoms, 1 k-point) on 4 vCPUs (Intel Xeon), summing to 6.0 min.", "Our DFT code, HSE06 single point (30 atoms, 36 k-points): 87 s on 16 vCPUs (AMD EPYC).", "Our DFT code, r²SCAN single point with band energies (30 atoms, 72 k-points, bands at 4 k-points): 19 s on 4 vCPUs (AMD EPYC).", "Our DFT code, r²SCAN DFPT Γ-point phonons, permittivity and Born charges with their ground state (30 atoms, 36 k-points, further k-points of its own for the field's response): 64 s on 16 vCPUs (AMD EPYC).", "pydefect, finite-size charge corrections, 16 runs: 2 to 4 s each on 4 vCPUs, summing to 44 s.", "Our DFT code, r²SCAN single point with band energies (30 atoms, 72 k-points, bands at 14 k-points): 51 s on 4 vCPUs (Intel Xeon).", "Its runs, timed or not, include those on the perfect crystal, and any on an element, but not those behind its hull of competing phases."]}}